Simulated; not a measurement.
{"formula": "CrZrO4", "space_group": "P1", "property": "band gap", "method": {"name": "HSE06, without phonons or spin–orbit coupling", "program": "dft", "known_error": "In our tests on 44 magnetic insulators of 3d metals, HSE06 missed the measured gap, mostly an edge of absorption, by 0.7 eV on average, and was usually too wide."}, "notes": ["The least direct gap is taken within one spin.", "Coordinates of k are in the reciprocal axes of the conventional cell.", "The remaining notes are on the crystal's structure and ground state.", "r²SCAN+U can choose the wrong magnetic order, or give one to a crystal that really has none."], "structure": {"cell": {"a": 4.735, "b": 4.859, "c": 11.588, "alpha": 90.51, "beta": 90.6, "gamma": 90.01}, "sites": [["Cr", "1a", 0, 0, 0], ["Cr", "1a", 0.0017, 0.5059, 0.1442], ["Cr", "1a", 0.504, 0.9711, 0.5004], ["Cr", "1a", 0.5254, 0.4897, 0.6439], ["Zr", "1a", 0.0117, 0.4672, 0.409], ["Zr", "1a", 0.0251, 0.9939, 0.7351], ["Zr", "1a", 0.494, 0.497, 0.9089], ["Zr", "1a", 0.5083, 0.0104, 0.2354], ["O", "1a", 0.2276, 0.8232, 0.8823], ["O", "1a", 0.23, 0.3301, 0.2624], ["O", "1a", 0.2363, 0.2969, 0.0241], ["O", "1a", 0.2366, 0.7991, 0.1221], ["O", "1a", 0.2834, 0.7873, 0.6213], ["O", "1a", 0.2947, 0.3198, 0.7611], ["O", "1a", 0.2914, 0.2979, 0.5211], ["O", "1a", 0.2932, 0.8263, 0.386], ["O", "1a", 0.7294, 0.6435, 0.7582], ["O", "1a", 0.7318, 0.1457, 0.3833], ["O", "1a", 0.7349, 0.1656, 0.6243], ["O", "1a", 0.743, 0.6755, 0.5219], ["O", "1a", 0.7849, 0.6753, 0.0185], ["O", "1a", 0.7852, 0.1765, 0.1236], ["O", "1a", 0.7921, 0.1467, 0.8864], ["O", "1a", 0.7907, 0.649, 0.2569]], "relaxed_in": "r²SCAN+U (U = 1 eV on Cr)", "starting_structure": "a calculated one from the Materials Project"}, "values": {"band_gap_eV": 2.4, "gap_type": "indirect", "valence_top_at": "zone-boundary point k = (0.5, 0, −0.5)", "conduction_bottom_at": "zone-boundary point k = (0, 0, 0.5)", "least_direct_gap_eV": 2.47, "least_direct_gap_at": "zone-boundary point k = (0, 0.5, −0.5)", "sizes_of_the_largest_moments_within_atomic_spheres_μB": {"Cr": 1.65}}, "ground_state": {"method": "r²SCAN+U", "program": "dft", "energy_above_hull_meV_per_atom": 78, "band_gap_eV": 0.79, "magnetic_order": "ferromagnetic"}, "notes_on_the_results": {"notes": ["Both edges belong to the majority spin."]}, "run_times": {"this_property": ["HSE06 single point with band energies (24 atoms, 36 k-points, bands at 7 k-points, spin-polarised): 2.4 min on 16 vCPUs (AMD EPYC)."]}}